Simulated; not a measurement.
{"step": "CH2C(N)CH2O* + O* → CH2C(N)CHO* + OH*", "face": "Cu(111)", "about": "Part of a network of reactions for the thermal atomic layer deposition of Cu on itself. The slab was cut from the crystal at rev-vdW-DF2's lattice (a = 3.608 Å), and is 6.2 Å thick, with its lowest 50% of atoms held. In rev-vdW-DF2's tests of this slab with Cl, CO and an adatom, a finer k-mesh than the energies' moved an energy of adsorption by up to 0.02 eV (1.4%), a wider cell (where the site was the same) by 0.03 eV (2.2%), and more held layers by 0.04 eV (3.0%), where the percentages are of those energies' mean size.", "method": "Plane-wave PAW DFT in our DFT code. rev-vdW-DF2 made the structures and vibrations, from starts that learned potentials proposed, and r²SCAN+rVV10, optB88-vdW and RPBE are single points on those structures. optB88-vdW is close kin to rev-vdW-DF2, so their agreement shows little, and RPBE has no dispersion, so it binds large fragments too weakly. A star marks what is adsorbed. Each fragment is alone in its cell on a clean face, where a film that grows is crowded and rough. Energies are electronic, with no zero-point energy unless they say so. The slab is Cu64, with its lowest 32 atoms held, in a cell of 0.90 nm² by 22.5 Å, with a dipole correction. Its k-mesh is 2×2 shifted for structures and 4×4 shifted for energies, which are extrapolated from a Gaussian smearing of 0.2 eV. Each energy had a search for lower electronic states. rev-vdW-DF2's also tested for a magnet, and the other methods have spin only where it found one. Wavenumbers are with the slab held still, so by the reduced mass the stretch of a bond to one of its atoms is too low, by up to about half where that atom is much the lighter. Reactants and products are each at their lowest found, and apart, from runs that aren't among those timed here. Atoms count as bonded within 1.22 times the sum of their covalent radii plus 0.1 Å, and hollows of different stacking aren't told apart.", "search": "The learned potential PET-MAD began 18 scans and 40 guesses with the bonds half made, and refined the lowest, which it also tried at 24 other places. Another learned potential climbed from 32 copies of the lowest tops. DFT tried 2 of the lowest paths, and a lower one may exist. Moves between sites and conformers are taken to be faster than the step. One calculator jumped between all these structures, which is the likely cause of any warning on its trajectory's energy.", "known_errors": ["Against 15 barriers of small molecules on Ru, Rh, Ir and NiAl, derived from measurements (three are those of functionals that match molecular beams, one of them RPBE), the mean absolute error was 0.41 eV (46% of the mean size) in rev-vdW-DF2, 0.50 (55%) in r²SCAN+rVV10, 0.35 (39%) in optB88-vdW and 0.16 (18%) in RPBE. On average rev-vdW-DF2 put the 7 from the gas 0.56 eV (77%) too low, the 5 splittings on the surface 0.29 eV (31%) too low and the 3 recombinations 0.28 eV (22%) too high. In rev-vdW-DF2, 29 differences between them of over 0.2 eV (0.87 on average) were 58% off, and 86% had the right sign. So rev-vdW-DF2 missed our pass mark (0.2 eV and 25%, with differences under 50% off and 85% right in sign). RPBE met it. Trends between faces are barely tested. No measured case had a halogen, a precursor or a large ligand, or was on Mo or a silicide.", "A random 162 steps were searched again on PET-MAD alone, about three times as hard and from another seed. In rev-vdW-DF2 its top was over 0.1 eV lower (about 14% of a typical barrier) in 24, and that much higher in 11. Only 10 of the lower ones were converged saddles that lead to the products, and those were at most 0.5 eV lower.", "As a test of the program alone, VASP made r²SCAN+rVV10 single points on the same structures for 1099 steps of smaller fragments without spin. Its barriers differed from our DFT code's by a mean 0.004 eV (0.6% of their mean size), and by at most 0.03."], "outcome": "The top is a saddle that was converged on DFT's forces, with a negative curvature along its mode. DFT relaxations from its two sides gave the structures before and after it. Those could stop at 0.05 eV/Å, so either may be a shelf and no true minimum.", "top_above_the_reactants_eV": {"rev-vdW-DF2": 1.0, "r²SCAN+rVV10": 1.23, "optB88-vdW": 1.03, "RPBE": 0.95, "range": "0.28 eV, 27% of their mean size (0.23 eV without RPBE)"}, "reaction_energy_eV": {"rev-vdW-DF2": -0.53, "r²SCAN+rVV10": -0.34, "optB88-vdW": -0.57, "RPBE": -0.89, "range": "0.55 eV, 94% of their mean size (0.23 eV without RPBE)", "signs": "agree"}, "rates": {"about": "By transition-state theory, at kT/h over the highest in free energy of the top and the two sides, with no tunnelling, diffusion or count of equivalent paths. Where two fragments meet, a constant is per site, and is to be multiplied by both coverages. The adsorbate's atoms vibrate harmonically on a rigid slab, with imaginary modes and those under 50 cm⁻¹ raised to that, which understates the entropy of what is loosely bound.", "°C": [200, 300, 400], "forward": {"rev-vdW-DF2_zero_point_change_to_the_top_eV": -0.16, "rev-vdW-DF2_prefactor_over_the_top_at_300_°C_per_s": "5.0e+12", "log10_rate_constant_per_s": {"rev-vdW-DF2": [3.7, 5.3, 6.4], "r²SCAN+rVV10": [1.3, 3.3, 4.7], "optB88-vdW": [3.4, 5.1, 6.2], "RPBE": [4.2, 5.7, 6.8], "range": [2.9, 2.4, 2.1], "range_without_RPBE": [2.4, 2.0, 1.7]}}, "backward": {"rev-vdW-DF2_zero_point_change_to_the_top_eV": -0.15, "rev-vdW-DF2_prefactor_over_the_top_at_300_°C_per_s": "3.4e+11", "log10_rate_constant_per_s": {"rev-vdW-DF2": [-3.2, -0.7, 1.1], "r²SCAN+rVV10": [-3.6, -1.0, 0.8], "optB88-vdW": [-3.9, -1.2, 0.6], "RPBE": [-6.5, -3.4, -1.2], "range": [3.3, 2.7, 2.3], "range_without_RPBE": [0.7, 0.5, 0.5]}}}, "in_rev-vdW-DF2": {"apart": {"CH2C(N)CH2O*": "C to 1 Cu (×2); N to 3 Cu; O to 2 Cu", "O*": "O to 3 Cu", "CH2C(N)CHO*": "N to 3 Cu; O to 1 Cu", "OH*": "O to 3 Cu"}, "along_the_path": {"before": {"eV_against_the_top_on_the_structures_mesh": -0.65, "parting_C6–H7_Å": 1.1, "forming_H7–O10_Å": 2.58, "bonded": "C to 1 Cu (×2); N to 3 Cu; O to 2 Cu; O to 3 Cu"}, "top": {"eV_against_the_top_on_the_structures_mesh": 0.0, "parting_C6–H7_Å": 1.31, "forming_H7–O10_Å": 1.33, "bonded": "C to 1 Cu (×2); N to 3 Cu; O to 1 Cu; O to 3 Cu"}, "after": {"eV_against_the_top_on_the_structures_mesh": -1.04, "parting_C6–H7_Å": 2.96, "forming_H7–O10_Å": 0.97, "bonded": "C to 1 Cu (×2); N to 3 Cu; O to 1 Cu; O to 3 Cu"}}, "at_the_top": {"bonds_to_the_slab_Å": {"C1–Cu(s)": [2.13], "C4–Cu(s)": [2.22], "N5–Cu(s)": [1.92, 1.94, 2.05], "O9–Cu(s)": [1.95], "O10–Cu(s)": [1.93, 1.94, 2.06]}, "own_bonds_Å": {"C1–C4": 1.46, "C4–N5": 1.34, "C4–C6": 1.52, "C6–H7": 1.31, "C6–O9": 1.33}, "bader_charge_e": -1.93, "bader_charges_e": {"C1": -0.18, "C4": 0.46, "N5": -1.15, "C6": 0.52, "O9": -1.04, "O10": -0.97}, "work_function_eV": {"clean": 5.02, "with_it": 4.93}, "d_band_centre_of_the_bonded_atoms_when_clean_eV": -2.44, "largest_move_of_a_slab_atom_Å": 0.22, "wavenumbers_cm-1": "1280i 129 140 199 261 294 305 327 345 400 424 472 533 555 661 673 813 875 948 1009 1133 1180 1201 1222 1297 1340 1399 2887 2980 3060", "structure_Å": "C1 0.00 0.00 2.17; H2 -0.38 0.98 2.49; H3 0.87 -0.33 2.75; C4 -1.03 -1.00 1.97; N5 -2.13 -0.72 1.25; C6 -0.81 -2.41 2.49; H7 0.41 -2.61 2.09; H8 -0.67 -2.44 3.59; O9 -1.56 -3.41 2.02; O10 1.43 -2.89 1.28; Cu(s) 0.43 0.73 0.21; Cu(s) -0.88 -1.47 -0.20; Cu(s) -2.20 0.80 0.05; Cu(s) -3.49 -1.54 0.17; Cu(s) -2.16 -3.74 0.20; Cu(s) 0.38 -3.80 -0.07; Cu(s) 1.72 -1.44 0.03; Cu(s) 2.95 -3.71 0.15"}}, "run_times": ["a search for a fragment's poses with the learned potential PET-MAD (73 atoms): 627 s on 16 vCPUs (Intel Xeon).", "a search for a step's saddles with the learned potential PET-MAD (74 atoms): 1,696 s on 16 vCPUs (AMD EPYC).", "rev-vdW-DF2 search for a saddle and its ends in our DFT code, with the learned potential PET-MAD choosing the steps (74 atoms): 1,393 s on 16 vCPUs (Intel Xeon).", "rev-vdW-DF2 relaxation of a slab in our DFT code (64 atoms): 33 s on 16 vCPUs (AMD EPYC).", "rev-vdW-DF2 single point on a slab in our DFT code, with a search for lower electronic states, 3 runs (64 to 74 atoms): 61 to 391 s each on 16 vCPUs (AMD EPYC, Intel Xeon).", "r²SCAN+rVV10 single point on a slab in our DFT code, with a search for lower electronic states, 2 runs (64 to 74 atoms): 156 to 309 s each on 16 vCPUs (AMD EPYC).", "optB88-vdW single point on a slab in our DFT code, with a search for lower electronic states, 2 runs (64 to 74 atoms): 51 to 210 s each on 16 vCPUs (AMD EPYC, Intel Xeon).", "RPBE single point on a slab in our DFT code, with a search for lower electronic states, 2 runs (64 to 74 atoms): 42 to 185 s each on 16 vCPUs (AMD EPYC, Intel Xeon).", "searches for saddles and their ends with a learned potential, and not DFT (74 atoms): 24 s on one shared H100.", "rev-vdW-DF2 force constants of an adsorbate by finite differences in our DFT code, 2 runs (74 atoms): 735 to 984 s each on 16 vCPUs (AMD EPYC, Intel Xeon)."]}